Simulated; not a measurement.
{"formula": "BaBeAsH", "space_group": "P4/nmm", "property": "elastic stiffness", "method": {"name": "r²SCAN, from the stresses under strains of about 1% with the atoms relaxed, at 0 K", "program": "dft", "known_error": "In our tests of r²SCAN on semiconductors and insulators without moments, the bulk modulus was typically 6% from the measured one (167 crystals), and the shear modulus 4%, mostly too high (57)."}, "notes": ["The constants are the independent ones, in Voigt's notation, with x along a and y in the plane of a and b.", "The first three moduli are a polycrystal's, as Hill's means of Reuss's and Voigt's bounds, and they give the sound speeds and the Debye temperature. The hydrostatic bulk modulus is a single crystal's, in the limit of zero pressure. The minimum conductivity is Cahill's estimate of what vibrations alone would carry in the same solid fully disordered, at high temperature, and isn't the crystal's.", "An elastically stable crystal can still have unstable vibrations.", "The remaining notes are on the crystal's structure and ground state.", "The gap in r²SCAN is typically 20 to 30% too narrow, by our tests."], "values": {"bulk_modulus_GPa": 52.6, "shear_modulus_GPa": 34.0, "young_modulus_GPa": 83.9, "poisson_ratio": 0.23, "elastically_stable": true, "elastic_constants_GPa": {"C11": 104, "C12": 22.9, "C13": 35.5, "C33": 78.6, "C44": 39.4, "C66": 30.7}, "density_g_per_cm3": 4.77, "hydrostatic_bulk_modulus_GPa": 52.5, "bulk_modulus_bounds_GPa": [52.5, 52.7], "shear_modulus_bounds_GPa": [33.2, 34.7], "universal_anisotropy_index": 0.23, "bulk_over_shear_modulus": 1.55, "young_moduli_along_x_y_z_GPa": [87.4, 87.4, 58.7], "linear_compressibilities_along_x_y_z_per_TPa": [5.78, 5.78, 7.5], "longitudinal_sound_speed_km_per_s": 4.53, "transverse_sound_speed_km_per_s": 2.67, "mean_sound_speed_km_per_s": 2.96, "debye_temperature_K": 328, "minimum_lattice_thermal_conductivity_W_per_m_K": 0.76}, "structure": {"origin_choice": 2, "cell": {"a": 4.024, "c": 9.548}, "sites": [["Ba", "2c", 0.25, 0.25, 0.3267], ["Be", "2a", 0.75, 0.25, 0], ["As", "2c", 0.25, 0.25, 0.867], ["H", "2b", 0.75, 0.25, 0.5]], "relaxed_in": "r²SCAN", "starting_structure": "a calculated one, made by putting other elements into a structure from the Materials Project or the Crystallography Open Database and relaxing it with the learned potential PET-OMat"}, "ground_state": {"method": "r²SCAN", "program": "dft", "energy_above_hull_meV_per_atom": 102, "magnetic_order": "none"}, "notes_on_the_results": {"notes": ["The remaining notes are on the crystal's structure and ground state.", "The crystal lies 102 meV per atom above another structure of this formula, one from our own calculations in space group P3m1."]}, "run_times": {"this_property": ["r²SCAN relaxation in a fixed cell for the elastic constants, 2 runs (8 atoms, 147 k-points, 4 steps): 8 s each on 16 vCPUs (Intel Xeon).", "r²SCAN relaxation in a fixed cell for the elastic constants, 3 runs (8 atoms, 147 k-points): from 9 s (1 step) to 17 s (4 steps) on 4 vCPUs (Intel Xeon), summing to 39 s.", "Together these used 6.9 vCPU-minutes."]}}